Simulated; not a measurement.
{"material": "amorphous SiO₂/largely crystalline HfO₂ with an oxide layer of 50% Be and 50% Mg", "family": "dipole layers between amorphous silica and largely crystalline hafnia", "design": {"dopant": "Mg", "codopant": "Be", "share": 50}, "added_cations_1e14_per_cm2": {"Be": 3.63, "Mg": 3.63}, "method": "Learned potentials made this structure. NEP89 quenched the two films, and PET-MAD relaxed them, and then, with every mass set to 25 u, melted the middle of the stack at 5000 K, held it at 3200 K for 4.5 ps, cooled it to 1400 K in 9 ps and then to 100 K, and relaxed it. r²SCAN at 500 eV (PAW, Γ point, dipole correction) then relaxed it for up to 12 steps, towards 0.12 eV/Å. Atoms tagged 0 stayed where the potentials put them, and those tagged 2 moved as one body. The undoped stacks' and crystalline oxides' values were calculated beforehand in the DFT code, with the same PAW files. A threshold shift is the vacuum step of a blank, which is the same stack with a layer of HfO₂, less this stack's.", "check_against_measurements": "This method missed its check: for six elements, differences between mean shifts were 0.32 V off, where 0.25 was allowed and predicting no change gives 0.44. That supports a large change's direction, and not its size. The other quantities are unchecked. No measured shift was compared for Be.", "limits": "There is no silicon channel, gate metal or fixed charge, and the layer was put at the interface by hand. The potentials have no explicit long-range electrostatics. PET-MAD's energies favour large dipoles more than r²SCAN's do, so it probably exaggerates differences between layers. The slab's free faces can set its gap. The melt's height is fixed by an assumed volume for each oxide, which the added thickness mostly repeats.", "note": "This is one small glass. Its step scatters from glass to glass by 0.6 to 1.2 V, depending on the layer, so only the mean of many is a prediction. A state's shares are as the DFT code divides it among the atoms, and another division would give other shares.", "zero_of_the_shifts": "The blank only adds HfO₂ to HfO₂, which should shift nothing, yet its vacuum step lies 0.26 ± 0.05 V from that of the stack with no layer, for an unknown cause. So the zero of these shifts is unsure by about that much, and those from the blank were mostly more negative than the measured ones. This layer's mean shift is negative from the blank and positive from the stack with no layer, so the calculation doesn't show which way it moves a threshold.", "threshold_shift_of_all_cells_V": {"mean": -0.134, "standard_error": 0.073, "cells": 125, "mean_from_the_stack_with_no_layer": 0.137}, "r2SCAN": {"vacuum_step_hafnia_less_silica_eV": -0.679, "slab_gap_eV": 4.339, "highest_filled_state_shares": {"Si": 0.0, "O": 0.95, "Hf": 0.04, "Be": 0.0, "Mg": 0.0}, "lowest_empty_state_shares": {"Si": 0.09, "O": 0.6, "Hf": 0.21, "Be": 0.03, "Mg": 0.07}, "threshold_shift_V": -1.723, "largest_force_left_eV_per_angstrom": 0.053, "dopants": {"Be": {"effective_coordination_number": 3.21, "oxygen_bond_angstrom": 1.569, "share_of_its_oxygens_on_Si": 0.55, "share_of_its_oxygens_on_Hf": 0.55}, "Mg": {"effective_coordination_number": 4.03, "oxygen_bond_angstrom": 2.041, "share_of_its_oxygens_on_Si": 0.75, "share_of_its_oxygens_on_Hf": 0.44}}, "Si_O_Si_bridges": 40, "oxygens_on_one_Si": 16, "O_O_bonds": 0}, "structure_from_the_learned_potentials": {"cell_angstrom": [10.5, 10.5, 28.0], "elements": "Si O O O O O Si Si Si O O Si O O O O Si O Si O O Si Si O O O Si O O Si O O Si Si O Si O Si O O Si Si Si O O O O O Si O O O O O O O O O Si O O O Si O Si O Si O O O Si O Hf Hf Hf O O O O O O O O O O O O Hf Hf Hf O O Hf Hf Hf O Hf Hf O Hf Hf O O O O O Hf O O O Hf Hf O Hf O O O Hf O Hf O O O O O O O O Hf O O O O O O Hf Hf Hf O Hf O O O O O O O Be Mg Be O O Mg O Be O O Be Mg Mg", "tags": "1110001011101001010110000001010001111000110010010101001010110110100101012222112221122111111211222121212111221111211122122111122222122121222111221111111111111111", "positions_angstrom": [[1.359, 4.459, 13.109], [9.237, 5.136, 9.927], [4.748, 9.996, 10.05], [1.648, 9.165, 5.695], [3.771, 7.743, 5.317], [7.476, 1.032, 5.958], [4.252, 3.018, 12.841], [8.667, 5.42, 8.372], [6.587, 4.73, 11.978], [2.688, 3.506, 13.11], [6.446, 3.963, 10.568], [5.131, 8.196, 6.104], [9.981, 6.717, 13.859], [7.151, 5.95, 8.252], [3.136, 3.356, 7.261], [5.363, 4.226, 12.916], [9.757, 3.975, 6.349], [8.163, 4.507, 12.363], [4.71, 3.02, 7.233], [6.552, 1.34, 10.34], [1.81, 4.449, 9.327], [0.182, 9.459, 6.311], [2.316, 7.725, 6.014], [6.136, 0.165, 7.981], [9.752, 8.157, 5.974], [8.655, 4.036, 7.538], [6.038, 0.501, 6.421], [1.195, 8.638, 13.473], [9.465, 2.635, 5.544], [9.291, 4.076, 11.267], [4.958, 1.707, 6.295], [1.26, 6.576, 5.594], [10.224, 6.617, 6.159], [4.03, 8.905, 10.968], [4.35, 2.489, 11.309], [5.591, 2.624, 10.263], [0.46, 7.43, 11.351], [5.891, 5.716, 7.263], [1.317, 1.88, 8.562], [0.708, 3.971, 7.066], [6.262, 10.419, 9.584], [2.606, 4.886, 17.249], [0.189, 0.71, 8.721], [9.818, 6.382, 7.73], [5.641, 0.073, 15.315], [0.458, 9.828, 7.887], [9.933, 0.17, 5.596], [5.061, 8.426, 12.112], [9.016, 1.282, 6.312], [4.678, 1.9, 13.913], [6.062, 6.858, 6.089], [10.437, 0.303, 10.251], [9.345, 1.273, 7.932], [4.539, 5.926, 8.154], [3.55, 7.664, 9.998], [2.402, 7.455, 7.624], [7.734, 8.413, 12.71], [9.585, 5.311, 5.421], [2.337, 9.833, 13.349], [9.254, 2.554, 10.92], [4.741, 8.423, 7.675], [2.682, 9.527, 11.676], [0.73, 7.172, 12.945], [5.104, 2.772, 8.777], [6.314, 7.606, 12.701], [5.697, 9.625, 5.598], [1.774, 3.389, 8.131], [0.326, 4.484, 11.801], [5.662, 4.224, 6.663], [4.749, 7.156, 16.573], [3.788, 7.325, 8.431], [7.375, 9.452, 10.221], [4.406, 4.478, 22.243], [7.906, 9.73, 22.261], [6.156, 1.813, 21.146], [7.906, 0.698, 20.869], [2.256, 4.415, 18.773], [1.874, 6.007, 13.125], [6.158, 8.436, 22.63], [4.407, 3.225, 20.658], [7.91, 8.48, 20.676], [0.496, 4.027, 14.405], [6.396, 6.302, 11.775], [6.154, 5.625, 22.675], [6.153, 0.379, 22.682], [6.247, 7.403, 19.062], [6.18, 2.476, 19.116], [8.46, 7.769, 14.909], [4.43, 7.837, 18.409], [6.267, 5.677, 16.303], [6.262, 7.327, 14.31], [4.406, 0.697, 20.861], [10.163, 5.377, 15.836], [0.811, 2.964, 18.291], [4.406, 9.732, 22.258], [0.906, 0.699, 20.862], [0.906, 4.479, 22.248], [7.95, 3.328, 18.557], [4.408, 8.477, 20.674], [2.973, 0.391, 17.399], [7.905, 4.477, 22.246], [8.24, 5.676, 15.453], [2.656, 0.382, 22.679], [4.428, 9.626, 17.712], [7.042, 4.973, 17.959], [2.049, 3.548, 16.502], [2.658, 7.068, 21.155], [9.653, 3.186, 22.621], [9.103, 9.7, 14.919], [9.894, 4.272, 17.503], [4.376, 3.153, 18.529], [0.9, 7.709, 17.98], [9.659, 8.438, 22.631], [8.044, 8.214, 18.445], [7.734, 2.053, 17.017], [4.246, 4.867, 17.374], [7.907, 5.953, 20.863], [9.655, 1.816, 21.15], [2.922, 0.871, 15.569], [9.658, 7.069, 21.156], [2.658, 5.626, 22.676], [8.727, 9.938, 17.899], [10.014, 7.376, 16.401], [2.625, 7.189, 18.966], [2.664, 1.84, 18.87], [2.657, 3.186, 22.614], [0.902, 3.226, 20.664], [9.657, 0.381, 22.683], [2.656, 1.815, 21.144], [7.906, 3.226, 20.661], [9.688, 7.254, 19.012], [9.656, 5.626, 22.676], [0.908, 5.95, 20.862], [8.105, 1.401, 14.656], [0.907, 8.476, 20.674], [6.234, 1.976, 15.559], [0.906, 9.733, 22.257], [6.157, 7.068, 21.154], [6.155, 3.184, 22.615], [9.131, 0.69, 16.439], [4.717, 1.917, 17.078], [0.397, 1.582, 16.662], [4.408, 5.951, 20.857], [2.656, 8.438, 22.628], [1.649, 6.106, 16.721], [1.535, 9.476, 17.562], [1.503, 0.685, 13.371], [9.427, 1.104, 11.176], [5.181, 8.701, 15.441], [4.217, 0.471, 14.68], [7.314, 7.86, 16.594], [3.685, 9.525, 14.137], [0.783, 5.794, 10.161], [6.004, 3.96, 15.46], [8.657, 0.252, 13.798], [8.957, 0.068, 12.248], [9.626, 2.142, 19.043], [7.997, 9.488, 11.61], [1.561, 2.142, 15.002], [0.586, 9.462, 11.464]]}, "structure_after_r2SCAN": {"cell_angstrom": [10.5, 10.5, 28.0], "elements": "Si O O O O O Si Si Si O O Si O O O O Si O Si O O Si Si O O O Si O O Si O O Si Si O Si O Si O O Si Si Si O O O O O Si O O O O O O O O O Si O O O Si O Si O Si O O O Si O Hf Hf Hf O O O O O O O O O O O O Hf Hf Hf O O Hf Hf Hf O Hf Hf O Hf Hf O O O O O Hf O O O Hf Hf O Hf O O O Hf O Hf O O O O O O O O Hf O O O O O O Hf Hf Hf O Hf O O O O O O O Be Mg Be O O Mg O Be O O Be Mg Mg", "tags": "1110001011101001010110000001010001111000110010010101001010110110100101012222112221122111111211222121212111221111211122122111122222122121222111221111111111111111", "positions_angstrom": [[1.334, 4.507, 13.068], [9.219, 5.147, 9.918], [4.72, 10.014, 10.026], [1.648, 9.165, 5.695], [3.771, 7.743, 5.317], [7.476, 1.032, 5.958], [4.224, 3.088, 12.788], [8.667, 5.42, 8.372], [6.573, 4.775, 11.93], [2.664, 3.571, 13.042], [6.46, 3.971, 10.538], [5.131, 8.196, 6.104], [9.922, 6.753, 13.77], [7.151, 5.95, 8.252], [3.136, 3.356, 7.261], [5.313, 4.312, 12.838], [9.757, 3.975, 6.349], [8.139, 4.527, 12.352], [4.71, 3.02, 7.233], [6.535, 1.34, 10.351], [1.807, 4.449, 9.323], [0.182, 9.459, 6.311], [2.316, 7.725, 6.014], [6.136, 0.165, 7.981], [9.752, 8.157, 5.974], [8.655, 4.036, 7.538], [6.038, 0.501, 6.421], [1.131, 8.686, 13.394], [9.465, 2.635, 5.544], [9.272, 4.101, 11.263], [4.958, 1.707, 6.295], [1.26, 6.576, 5.594], [10.224, 6.617, 6.159], [3.992, 8.927, 10.942], [4.331, 2.528, 11.27], [5.591, 2.637, 10.258], [0.438, 7.44, 11.286], [5.891, 5.716, 7.263], [1.317, 1.88, 8.562], [0.708, 3.971, 7.066], [6.242, 10.427, 9.581], [2.561, 4.929, 17.143], [0.189, 0.71, 8.721], [9.818, 6.382, 7.73], [5.598, 0.112, 15.21], [0.458, 9.828, 7.887], [9.933, 0.17, 5.596], [5.008, 8.432, 12.088], [9.016, 1.282, 6.312], [4.644, 1.961, 13.846], [6.062, 6.858, 6.089], [10.412, 0.322, 10.242], [9.345, 1.273, 7.932], [4.539, 5.926, 8.154], [3.534, 7.669, 9.989], [2.402, 7.455, 7.624], [7.671, 8.462, 12.696], [9.585, 5.311, 5.421], [2.273, 9.894, 13.277], [9.248, 2.58, 10.914], [4.741, 8.423, 7.675], [2.635, 9.56, 11.611], [0.684, 7.205, 12.888], [5.104, 2.772, 8.777], [6.274, 7.618, 12.657], [5.697, 9.625, 5.598], [1.774, 3.389, 8.131], [0.307, 4.528, 11.761], [5.662, 4.224, 6.663], [4.687, 7.231, 16.509], [3.788, 7.325, 8.431], [7.351, 9.45, 10.199], [4.347, 4.516, 22.14], [7.847, 9.768, 22.158], [6.097, 1.852, 21.043], [7.847, 0.736, 20.766], [2.238, 4.456, 18.673], [1.838, 6.059, 13.1], [6.099, 8.474, 22.528], [4.348, 3.263, 20.555], [7.851, 8.518, 20.573], [0.453, 4.053, 14.337], [6.422, 6.348, 11.685], [6.095, 5.663, 22.573], [6.094, 0.417, 22.579], [6.168, 7.453, 18.96], [6.12, 2.507, 19.012], [8.425, 7.81, 14.861], [4.361, 7.942, 18.326], [6.2, 5.726, 16.222], [6.188, 7.305, 14.248], [4.347, 0.736, 20.758], [10.105, 5.407, 15.774], [0.761, 3.013, 18.212], [4.347, 9.77, 22.155], [0.847, 0.737, 20.759], [0.847, 4.517, 22.146], [7.889, 3.367, 18.47], [4.349, 8.516, 20.572], [2.916, 0.458, 17.289], [7.846, 4.516, 22.144], [8.198, 5.718, 15.39], [2.597, 0.42, 22.576], [4.388, 9.733, 17.637], [6.976, 5.01, 17.875], [1.988, 3.584, 16.414], [2.599, 7.106, 21.052], [9.594, 3.224, 22.519], [9.058, 9.747, 14.877], [9.838, 4.318, 17.433], [4.323, 3.203, 18.425], [0.857, 7.754, 17.894], [9.6, 8.476, 22.529], [7.975, 8.248, 18.376], [7.674, 2.08, 16.945], [4.202, 4.896, 17.228], [7.848, 5.991, 20.76], [9.596, 1.854, 21.047], [2.876, 0.932, 15.458], [9.599, 7.107, 21.054], [2.599, 5.665, 22.573], [8.654, 9.967, 17.818], [9.984, 7.416, 16.299], [2.574, 7.229, 18.871], [2.614, 1.878, 18.776], [2.598, 3.224, 22.511], [0.842, 3.264, 20.562], [9.598, 0.419, 22.58], [2.597, 1.853, 21.042], [7.847, 3.264, 20.558], [9.628, 7.294, 18.906], [9.597, 5.664, 22.574], [0.849, 5.989, 20.759], [8.073, 1.458, 14.58], [0.848, 8.515, 20.572], [6.197, 2.026, 15.477], [0.847, 9.771, 22.154], [6.098, 7.107, 21.052], [6.096, 3.222, 22.512], [9.083, 0.737, 16.39], [4.654, 1.984, 16.965], [0.363, 1.606, 16.599], [4.348, 5.989, 20.755], [2.597, 8.477, 22.526], [1.6, 6.148, 16.629], [1.519, 9.502, 17.451], [1.422, 0.735, 13.273], [9.419, 1.132, 11.175], [5.111, 8.744, 15.34], [4.18, 0.531, 14.597], [7.265, 7.875, 16.515], [3.625, 9.586, 14.052], [0.761, 5.808, 10.115], [6.002, 4.004, 15.352], [8.626, 0.292, 13.762], [8.916, 0.094, 12.218], [9.57, 2.176, 18.941], [7.952, 9.522, 11.597], [1.488, 2.181, 14.926], [0.537, 9.458, 11.421]]}, "run_times": ["melt and quench of 2 cells with the learned potential PET-MAD, 64 runs (160 atoms): 2,148 to 7,943 s each on 4 vCPUs (AMD EPYC, Intel Xeon).", "r²SCAN relaxation, 126 runs (160 atoms): 101 to 791 s each on 16 vCPUs (AMD EPYC, Intel Xeon).", "HSE06 single point, 4 runs (160 atoms): 426 to 880 s each on 16 vCPUs (AMD EPYC, Intel Xeon)."]}